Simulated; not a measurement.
{"material": "amorphous B₂O₃ on monolayer MoSe₂", "family": "amorphous insulators on monolayer channels", "design": {"channel": "MoSe2", "host": "B", "guest": null, "share": 0.2, "nitrogen": 0}, "what": "one periodic stack of amorphous B₂O₃ and monolayer MoSe₂, with two interfaces", "formula": "Mo12B62H8O97Se24", "method": "A stack is periodic, with one perfect trigonal prismatic sheet of 12 formula units between the two faces of a film of the insulator. The film was melted and quenched alone by the learned potential PET-MAD, with every mass set to 25 u, and four hydrogens on each face, which extra anions balance (two H₂O in an oxide). Restraints kept it within 21 Å, the anions apart, and each hydrogen on an anion near its face. That potential, with D3's dispersion, laid the sheet on the film and set the stack's height. Then r²SCAN+rVV10 relaxed its atoms for up to about eight steps at Γ, and r²SCAN at one other k-point lined up the sheet and the film's middle by the potentials at their atoms. The insulator's edges are medians over 6 cells of the glass alone, which PET-MAD quenched and r²SCAN relaxed. They are from PBE0 with 1/ε∞ of exact exchange, in one snapshot of PET-MAD's zero-point and 300 K vibrations. The sheet is cut from the 2H crystal, as r²SCAN+rVV10 relaxes that. Its edges are the free sheet's in HSE06, each moved as spin–orbit coupling moves r²SCAN's. The code is our DFT code, but for the crystal, the spin–orbit shifts and the glass's ε∞, which are VASP's.", "check_against_measurements": {"summary": "This method failed its check, against 20 barriers for holes by photoemission on MoS₂ and WS₂ of one or more layers. A change of insulator was 1.31 eV off (root mean square), where 0.5 was allowed and predicting no change gives 1.28. The values were 1.0 eV off, and the worst, one each of TiO₂ and ZnO, 2.5 eV. Three changes of channel on silica were 0.95 eV off, against 0.57. Six conduction edges by internal photoemission were from 0.4 eV too low to 1.4 eV too high. These figures are from before hydrogen was tethered to the anions in the melt. The channel's gap, which the barrier for electrons subtracts, is unchecked, as are the density, the permittivity and the bonds.", "properties": {}}, "caveats": ["The barriers rest on the dipoles of the film's faces, which the potential and the assumed amount of hydrogen set, and the standard errors leave that out. The potential feels no long-range field, and nothing keeps a film unpolarised. So a stack's barriers are for the film's middle, between faces whose own can differ by 2 eV. An insulator that is grown on a sheet may meet it quite differently, and its screening of the sheet's gap isn't included.", "A stack has a gap if r²SCAN gives it over 0.3 eV at its one k-point. The others are averaged in, and the mean is unsound if they are the majority.", "By our own rule, a cell is partly crystallised if its cations' strongest Bragg peak is over half a perfect crystal's. Glassy ones have 0.15 to 0.4 of it, and some lie between.", "The hybrid's gaps of these glasses can miss those of real films by about 2 eV either way. Silica's is 9.9 eV against a measured 8.9 (Afanas'ev and Stesmans, 2000).", "The quick quench leaves defects in some films, such as molecules of water, or silicon with under four anions."], "this_stack": {"electron_barrier_ev": 2.078, "hole_barrier_ev": 6.507, "r2scan_gap_at_one_k_point_ev": 2.004}, "mean_of_all_stacks": {"electron_barrier_ev": 3.11, "hole_barrier_ev": 5.475, "percent_with_a_gap": 100.0}, "partly_crystallised": false, "strongest_bragg_peak_of_the_cations": 0.128, "closest_pair_across_without_hydrogen": {"atoms": "Se–O", "angstrom": 3.17}, "hydrogens_on_no_anion": 0, "oxygens_with_two_or_more_hydrogens": 0, "quench_ps": 14.1, "structure_from_learned_potential": {"lattice_angstrom": [[11.46, 0.0, 0.0], [-5.73, 9.924, 0.0], [0.0, 0.0, 25.77]], "sites_fractional": [["Mo", 0.1764, 0.688, 0.0621], ["Se", 0.8427, 0.3549, 0.9984], ["Se", 0.8446, 0.3559, 0.1268], ["Mo", 0.3428, 0.0215, 0.0624], ["Se", 0.0093, 0.6875, 0.9979], ["Se", 0.0111, 0.6904, 0.1257], ["Mo", 0.1768, 0.1882, 0.0623], ["Se", 0.843, 0.8556, 0.9976], ["Se", 0.8441, 0.8552, 0.1265], ["Mo", 0.3426, 0.5212, 0.0626], ["Se", 0.01, 0.1877, 0.9982], ["Se", 0.0104, 0.1885, 0.1265], ["Mo", 0.5095, 0.8548, 0.0627], ["Se", 0.1766, 0.5211, 0.9979], ["Se", 0.1756, 0.5213, 0.1263], ["Mo", 0.5102, 0.3558, 0.0628], ["Se", 0.1772, 0.022, 0.9978], ["Se", 0.176, 0.0211, 0.1263], ["Mo", 0.6769, 0.6899, 0.0623], ["Se", 0.3438, 0.3552, 0.9981], ["Se", 0.343, 0.3548, 0.1268], ["Mo", 0.8437, 0.0216, 0.0625], ["Se", 0.5091, 0.6884, 0.9983], ["Se", 0.5092, 0.6879, 0.1268], ["Mo", 0.6771, 0.1889, 0.0631], ["Se", 0.3435, 0.8553, 0.9983], ["Se", 0.3422, 0.8544, 0.1267], ["Mo", 0.844, 0.5225, 0.0629], ["Se", 0.5106, 0.1889, 0.9986], ["Se", 0.5094, 0.1885, 0.1269], ["Mo", 0.01, 0.8555, 0.0617], ["Se", 0.6779, 0.5231, 0.9992], ["Se", 0.6769, 0.524, 0.1263], ["Mo", 0.0102, 0.3547, 0.0622], ["Se", 0.6767, 0.0228, 0.999], ["Se", 0.6767, 0.0215, 0.1271], ["O", 0.25, 0.5461, 0.4295], ["B", 0.5494, 0.278, 0.613], ["O", 0.3517, 0.1851, 0.4397], ["O", 0.8068, 0.8659, 0.2812], ["B", 0.0142, 0.5492, 0.5964], ["B", 0.942, 0.2715, 0.5264], ["B", 0.4873, 0.9548, 0.7823], ["B", 0.7071, 0.8946, 0.2929], ["O", 0.971, 0.565, 0.8491], ["O", 0.807, 0.6244, 0.6874], ["O", 0.041, 0.7725, 0.6896], ["O", 0.9886, 0.3314, 0.8042], ["O", 0.7436, 0.6528, 0.3229], ["O", 0.7382, 0.5267, 0.5657], ["O", 0.4951, 0.3004, 0.7455], ["O", 0.9767, 0.1616, 0.8629], ["B", 0.7633, 0.8094, 0.4494], ["O", 0.0339, 0.9281, 0.414], ["O", 0.213, 0.386, 0.8203], ["O", 0.384, 0.7678, 0.6202], ["B", 0.3329, 0.6778, 0.8563], ["B", 0.4275, 0.901, 0.6129], ["B", 0.2253, 0.9114, 0.583], ["B", 0.3589, 0.2387, 0.7366], ["O", 0.6931, 0.1963, 0.3731], ["O", 0.6445, 0.8839, 0.8889], ["B", 0.6523, 0.3134, 0.2566], ["O", 0.9489, 0.5651, 0.2346], ["O", 0.9614, 0.5878, 0.4034], ["O", 0.5844, 0.1984, 0.5786], ["O", 0.0373, 0.9174, 0.7551], ["B", 0.7294, 0.2695, 0.8477], ["O", 0.2719, 0.9515, 0.4525], ["B", 0.3229, 0.1957, 0.3876], ["B", 0.5609, 0.4857, 0.8507], ["O", 0.1374, 0.9388, 0.607], ["B", 0.0004, 0.2016, 0.3896], ["O", 0.3442, 0.9521, 0.6092], ["O", 0.7662, 0.2016, 0.6271], ["O", 0.6935, 0.3936, 0.2196], ["O", 0.2993, 0.4452, 0.2531], ["O", 0.9599, 0.5718, 0.5531], ["O", 0.7444, 0.7663, 0.3992], ["O", 0.4617, 0.1087, 0.3613], ["O", 0.768, 0.3808, 0.8181], ["B", 0.843, 0.5584, 0.533], ["B", 0.2823, 0.6379, 0.3903], ["B", 0.1028, 0.1441, 0.5774], ["O", 0.1327, 0.7173, 0.4626], ["O", 0.1048, 0.8612, 0.3425], ["O", 0.1267, 0.7631, 0.2658], ["B", 0.2018, 0.5535, 0.7134], ["O", 0.0792, 0.0907, 0.6941], ["B", 0.1888, 0.1873, 0.6683], ["O", 0.6067, 0.225, 0.2918], ["B", 0.4904, 0.8026, 0.3424], ["O", 0.8341, 0.5722, 0.4807], ["O", 0.5471, 0.2441, 0.6627], ["O", 0.269, 0.1627, 0.7739], ["O", 0.3718, 0.139, 0.8519], ["B", 0.9803, 0.0033, 0.432], ["B", 0.6028, 0.4801, 0.5613], ["O", 0.6171, 0.3517, 0.3686], ["O", 0.6507, 0.6025, 0.8271], ["B", 0.805, 0.537, 0.7243], ["B", 0.8149, 0.2209, 0.3602], ["O", 0.8663, 0.1566, 0.3901], ["O", 0.1917, 0.6575, 0.735], ["O", 0.1826, 0.218, 0.6178], ["O", 0.0482, 0.1384, 0.4208], ["O", 0.0136, 0.101, 0.7809], ["O", 0.8963, 0.3093, 0.3218], ["O", 0.2804, 0.3969, 0.4843], ["B", 0.5646, 0.6252, 0.4961], ["O", 0.59, 0.954, 0.8101], ["B", 0.0952, 0.8509, 0.7321], ["B", 0.0089, 0.9196, 0.6065], ["O", 0.5833, 0.533, 0.3886], ["O", 0.1959, 0.6176, 0.8542], ["B", 0.5324, 0.3998, 0.374], ["B", 0.6881, 0.6495, 0.3704], ["B", 0.1024, 0.66, 0.8578], ["O", 0.5998, 0.4308, 0.8888], ["O", 0.7183, 0.4037, 0.7154], ["O", 0.2005, 0.8503, 0.5362], ["O", 0.2867, 0.6441, 0.2468], ["O", 0.4269, 0.4195, 0.8356], ["B", 0.9904, 0.6878, 0.2545], ["O", 0.8506, 0.387, 0.4491], ["B", 0.1869, 0.853, 0.3057], ["O", 0.394, 0.6045, 0.8455], ["B", 0.5412, 0.187, 0.5231], ["O", 0.1543, 0.113, 0.8533], ["B", 0.0326, 0.3547, 0.3217], ["B", 0.8794, 0.5171, 0.4438], ["B", 0.4259, 0.985, 0.342], ["B", 0.0532, 0.0411, 0.7442], ["O", 0.4952, 0.9205, 0.3546], ["O", 0.4101, 0.1106, 0.5154], ["O", 0.1905, 0.6777, 0.3782], ["B", 0.878, 0.5054, 0.8109], ["O", 0.5216, 0.3669, 0.5915], ["O", 0.4623, 0.0585, 0.7877], ["B", 0.0503, 0.1241, 0.8319], ["O", 0.9683, 0.2831, 0.5789], ["B", 0.1576, 0.3033, 0.5014], ["B", 0.2329, 0.5141, 0.2631], ["O", 0.0862, 0.3031, 0.357], ["O", 0.724, 0.0177, 0.2807], ["O", 0.9353, 0.4372, 0.6276], ["O", 0.8136, 0.2266, 0.8663], ["B", 0.2031, 0.8407, 0.484], ["O", 0.2179, 0.094, 0.3616], ["B", 0.3439, 0.0834, 0.467], ["B", 0.1194, 0.3883, 0.7884], ["B", 0.3443, 0.4718, 0.8329], ["O", 0.6908, 0.7319, 0.4906], ["B", 0.6426, 0.1241, 0.6079], ["O", 0.4601, 0.6198, 0.469], ["O", 0.5665, 0.9908, 0.6137], ["B", 0.5955, 0.2225, 0.3511], ["B", 0.1244, 0.9653, 0.3738], ["O", 0.6326, 0.2565, 0.4866], ["B", 0.267, 0.1383, 0.8264], ["O", 0.8633, 0.9393, 0.4597], ["O", 0.1349, 0.7869, 0.8717], ["B", 0.0956, 0.6646, 0.4136], ["O", 0.1097, 0.4504, 0.287], ["B", 0.2707, 0.7915, 0.7447], ["O", 0.1401, 0.1934, 0.5287], ["O", 0.5954, 0.1902, 0.8598], ["B", 0.5534, 0.882, 0.8553], ["B", 0.2592, 0.6573, 0.6298], ["O", 0.415, 0.8116, 0.8675], ["O", 0.5389, 0.5278, 0.5328], ["O", 0.9917, 0.0174, 0.5848], ["O", 0.3963, 0.6807, 0.3623], ["B", 0.8201, 0.7544, 0.289], ["O", 0.8087, 0.2233, 0.5131], ["B", 0.8892, 0.3078, 0.612], ["B", 0.9168, 0.7373, 0.669], ["O", 0.3222, 0.9213, 0.307], ["O", 0.3953, 0.3212, 0.3671], ["O", 0.1463, 0.6414, 0.6054], ["O", 0.2515, 0.5635, 0.6646], ["O", 0.8883, 0.578, 0.7666], ["B", 0.7648, 0.2876, 0.4809], ["O", 0.2137, 0.8696, 0.752], ["B", 0.5866, 0.3206, 0.708], ["O", 0.9037, 0.8079, 0.6291], ["O", 0.4068, 0.8449, 0.7522], ["B", 0.9284, 0.2415, 0.8443], ["O", 0.5899, 0.7981, 0.3147], ["O", 0.0444, 0.3154, 0.4925], ["O", 0.3151, 0.2556, 0.6901], ["O", 0.1552, 0.4355, 0.739], ["B", 0.3304, 0.5196, 0.4604], ["B", 0.4797, 0.1333, 0.8319], ["O", 0.9122, 0.7471, 0.2581], ["H", 0.8514, 0.5094, 0.2281], ["H", 0.8107, 0.0773, 0.2657], ["H", 0.2295, 0.6826, 0.254], ["H", 0.3882, 0.5045, 0.2398], ["H", 0.7357, 0.9481, 0.8789], ["H", 0.7388, 0.6438, 0.8427], ["H", 0.5294, 0.3428, 0.8994], ["H", 0.2299, 0.8441, 0.8784]]}, "structure_after_r2scan": {"lattice_angstrom": [[11.46, 0.0, 0.0], [-5.73, 9.924, 0.0], [0.0, 0.0, 25.77]], "sites_fractional": [["Mo", 0.1511, 0.746, 0.061], ["Se", 0.818, 0.4128, 0.9961], ["Se", 0.8169, 0.4112, 0.1246], ["Mo", 0.317, 0.0788, 0.061], ["Se", 0.9842, 0.7463, 0.9966], ["Se", 0.9847, 0.7458, 0.1255], ["Mo", 0.1518, 0.2461, 0.0617], ["Se", 0.8191, 0.9129, 0.9975], ["Se", 0.8184, 0.9135, 0.1263], ["Mo", 0.3174, 0.5792, 0.0618], ["Se", 0.9855, 0.2462, 0.9972], ["Se", 0.9846, 0.2467, 0.126], ["Mo", 0.4842, 0.9125, 0.0613], ["Se", 0.1514, 0.5794, 0.9967], ["Se", 0.1501, 0.5793, 0.1258], ["Mo", 0.4851, 0.4139, 0.0615], ["Se", 0.1505, 0.0794, 0.9968], ["Se", 0.1518, 0.0792, 0.1262], ["Mo", 0.6512, 0.7468, 0.0618], ["Se", 0.3179, 0.413, 0.997], ["Se", 0.3186, 0.4131, 0.1262], ["Mo", 0.8181, 0.0797, 0.0614], ["Se", 0.4834, 0.7447, 0.9974], ["Se", 0.4842, 0.7464, 0.1264], ["Mo", 0.6509, 0.2453, 0.0605], ["Se", 0.3178, 0.9125, 0.9964], ["Se", 0.3174, 0.9126, 0.1257], ["Mo", 0.8174, 0.5794, 0.0611], ["Se", 0.4835, 0.2462, 0.9969], ["Se", 0.4843, 0.2455, 0.1252], ["Mo", 0.9852, 0.9131, 0.0616], ["Se", 0.6512, 0.5818, 0.9973], ["Se", 0.6518, 0.5803, 0.1262], ["Mo", 0.9845, 0.4128, 0.061], ["Se", 0.6511, 0.0779, 0.9964], ["Se", 0.6509, 0.0797, 0.1257], ["O", 0.2446, 0.5353, 0.4357], ["B", 0.5533, 0.2688, 0.6134], ["O", 0.3549, 0.1803, 0.4317], ["O", 0.7878, 0.8456, 0.273], ["B", 0.0024, 0.5246, 0.5887], ["B", 0.9376, 0.2428, 0.5269], ["B", 0.5302, 0.972, 0.7844], ["B", 0.6843, 0.8669, 0.2863], ["O", 0.9919, 0.551, 0.8522], ["O", 0.8275, 0.5997, 0.6913], ["O", 0.0616, 0.7461, 0.6959], ["O", 0.0104, 0.3208, 0.8167], ["O", 0.7448, 0.6422, 0.3181], ["O", 0.7462, 0.5194, 0.5591], ["O", 0.514, 0.3059, 0.7451], ["O", 0.9876, 0.1353, 0.8672], ["B", 0.7662, 0.7912, 0.4457], ["O", 0.0341, 0.9157, 0.407], ["O", 0.2381, 0.3781, 0.8273], ["O", 0.3461, 0.7665, 0.6408], ["B", 0.354, 0.6711, 0.8601], ["B", 0.406, 0.8845, 0.6133], ["B", 0.2125, 0.8973, 0.5733], ["B", 0.3772, 0.2452, 0.7388], ["O", 0.6895, 0.1647, 0.366], ["O", 0.6545, 0.8651, 0.8917], ["B", 0.6368, 0.3195, 0.2585], ["O", 0.9311, 0.5555, 0.2326], ["O", 0.9637, 0.5443, 0.4005], ["O", 0.5732, 0.1801, 0.5777], ["O", 0.0742, 0.9151, 0.752], ["B", 0.7487, 0.2548, 0.8567], ["O", 0.2745, 0.9492, 0.4505], ["B", 0.3278, 0.1842, 0.3783], ["B", 0.5902, 0.484, 0.8543], ["O", 0.1564, 0.9195, 0.616], ["B", 0.0015, 0.1873, 0.3889], ["O", 0.3405, 0.9162, 0.5778], ["O", 0.7543, 0.1792, 0.6249], ["O", 0.66, 0.4153, 0.2299], ["O", 0.2951, 0.4266, 0.268], ["O", 0.9541, 0.5349, 0.5417], ["O", 0.746, 0.7502, 0.3956], ["O", 0.462, 0.0924, 0.3542], ["O", 0.7892, 0.3606, 0.8234], ["B", 0.8381, 0.5284, 0.5234], ["B", 0.2803, 0.6259, 0.3952], ["B", 0.1149, 0.1304, 0.5805], ["O", 0.0973, 0.7218, 0.457], ["O", 0.1137, 0.8469, 0.3393], ["O", 0.1253, 0.7473, 0.2607], ["B", 0.2055, 0.5579, 0.7256], ["O", 0.0971, 0.0906, 0.697], ["B", 0.2044, 0.1877, 0.6706], ["O", 0.6148, 0.2192, 0.2869], ["B", 0.4817, 0.7786, 0.3433], ["O", 0.8155, 0.5227, 0.4716], ["O", 0.5528, 0.2335, 0.6629], ["O", 0.2908, 0.1691, 0.7768], ["O", 0.3933, 0.1351, 0.8535], ["B", 0.9817, 0.9885, 0.4284], ["B", 0.6106, 0.4722, 0.5595], ["O", 0.6253, 0.332, 0.3676], ["O", 0.6746, 0.595, 0.8259], ["B", 0.8249, 0.5085, 0.727], ["B", 0.8146, 0.1964, 0.3551], ["O", 0.8657, 0.1272, 0.3829], ["O", 0.2447, 0.6765, 0.7504], ["O", 0.1965, 0.2124, 0.6193], ["O", 0.0501, 0.1255, 0.421], ["O", 0.0263, 0.0793, 0.7844], ["O", 0.8995, 0.2966, 0.3214], ["O", 0.2797, 0.3805, 0.4861], ["B", 0.5665, 0.6083, 0.4935], ["O", 0.6231, 0.9642, 0.8157], ["B", 0.1333, 0.8506, 0.7288], ["B", 0.029, 0.9072, 0.6164], ["O", 0.5907, 0.5152, 0.3845], ["O", 0.2165, 0.606, 0.861], ["B", 0.542, 0.3831, 0.3685], ["B", 0.6907, 0.6343, 0.3659], ["B", 0.1232, 0.6487, 0.86], ["O", 0.64, 0.4368, 0.8912], ["O", 0.734, 0.3764, 0.7171], ["O", 0.1449, 0.8625, 0.528], ["O", 0.2982, 0.6307, 0.2483], ["O", 0.4534, 0.4152, 0.843], ["B", 0.9874, 0.6811, 0.2512], ["O", 0.8404, 0.3404, 0.4442], ["B", 0.1903, 0.8369, 0.2999], ["O", 0.417, 0.5978, 0.853], ["B", 0.5315, 0.1683, 0.5215], ["O", 0.1733, 0.1001, 0.8552], ["B", 0.0366, 0.3529, 0.3261], ["B", 0.87, 0.4704, 0.4369], ["B", 0.4254, 0.9666, 0.3369], ["B", 0.0752, 0.0337, 0.7458], ["O", 0.4846, 0.8961, 0.3546], ["O", 0.4017, 0.1198, 0.513], ["O", 0.1982, 0.6772, 0.3845], ["B", 0.8996, 0.4833, 0.815], ["O", 0.5368, 0.3661, 0.5936], ["O", 0.5025, 0.0741, 0.7902], ["B", 0.0643, 0.1041, 0.8354], ["O", 0.9606, 0.257, 0.5796], ["B", 0.1569, 0.2839, 0.5025], ["B", 0.2389, 0.5065, 0.2709], ["O", 0.0886, 0.3027, 0.3631], ["O", 0.6857, 0.9806, 0.2702], ["O", 0.9213, 0.4162, 0.6209], ["O", 0.8296, 0.2083, 0.8755], ["B", 0.1754, 0.8443, 0.4778], ["O", 0.2177, 0.0828, 0.3546], ["B", 0.3423, 0.0836, 0.463], ["B", 0.1406, 0.3861, 0.8003], ["B", 0.369, 0.4655, 0.8409], ["O", 0.6936, 0.7118, 0.4869], ["B", 0.627, 0.1043, 0.6091], ["O", 0.4604, 0.6014, 0.4674], ["O", 0.5432, 0.9747, 0.6209], ["B", 0.5989, 0.2035, 0.3454], ["B", 0.1272, 0.9531, 0.3673], ["O", 0.6248, 0.2122, 0.4844], ["B", 0.2891, 0.1357, 0.8287], ["O", 0.8666, 0.9205, 0.4571], ["O", 0.154, 0.7783, 0.8669], ["B", 0.087, 0.6515, 0.4127], ["O", 0.1174, 0.4593, 0.296], ["B", 0.3227, 0.8127, 0.7439], ["O", 0.1405, 0.175, 0.5308], ["O", 0.6144, 0.1837, 0.8691], ["B", 0.5741, 0.8783, 0.8573], ["B", 0.2233, 0.648, 0.638], ["O", 0.4333, 0.808, 0.8637], ["O", 0.54, 0.5144, 0.5321], ["O", 0.0121, 0.001, 0.5911], ["O", 0.3913, 0.6593, 0.3666], ["B", 0.816, 0.7449, 0.2836], ["O", 0.8047, 0.1881, 0.5122], ["B", 0.8776, 0.2844, 0.6093], ["B", 0.9374, 0.7172, 0.6767], ["O", 0.3254, 0.9037, 0.3002], ["O", 0.4072, 0.306, 0.356], ["O", 0.1307, 0.6265, 0.5999], ["O", 0.1974, 0.5487, 0.6725], ["O", 0.911, 0.5477, 0.768], ["B", 0.7573, 0.2455, 0.478], ["O", 0.265, 0.8912, 0.7391], ["B", 0.6006, 0.3092, 0.7087], ["O", 0.9252, 0.8004, 0.6417], ["O", 0.4591, 0.8705, 0.7497], ["B", 0.9445, 0.2229, 0.8536], ["O", 0.5787, 0.7722, 0.315], ["O", 0.0425, 0.2929, 0.494], ["O", 0.3295, 0.2628, 0.6928], ["O", 0.1666, 0.4431, 0.7521], ["B", 0.3276, 0.5034, 0.4623], ["B", 0.5066, 0.1353, 0.837], ["O", 0.9216, 0.7527, 0.2572], ["H", 0.8327, 0.511, 0.2288], ["H", 0.7616, 0.0367, 0.2484], ["H", 0.2404, 0.6702, 0.2492], ["H", 0.3795, 0.4685, 0.2496], ["H", 0.7493, 0.9257, 0.8857], ["H", 0.7637, 0.6416, 0.8407], ["H", 0.5728, 0.3578, 0.9095], ["H", 0.2454, 0.8368, 0.8784]]}, "definitions": "The barrier for holes is the channel's valence edge less the insulator's, and that for electrons is the insulator's conduction edge less the channel's. By our own rule, the glass's valence edge passes over one filled level for every 20 anions, which in oxides usually puts it 0.2 to 0.7 eV under the highest, and with nitrogen can put it further. Its conduction edge passes over up to as many empty levels that are spread over fewer than ten atoms.", "run_times": ["r²SCAN and HSE06 on the channel in our DFT code, 2 runs (3 to 12 atoms): 10 to 58 s each on 16 vCPUs (AMD EPYC).", "melt, quench and vibrations of the glass with PET-MAD, 6 runs (130 atoms): 1,594 to 1,760 s each on 4 vCPUs (Intel Xeon).", "r²SCAN relaxation of the glass in our DFT code, 6 runs (130 atoms): 505 to 1,236 s each on 16 vCPUs (AMD EPYC, Intel Xeon).", "levels of the glass in our DFT code, once with HSE06 and twice with dielectric-dependent PBE0, 6 runs (130 atoms): 222 to 370 s each on 16 vCPUs (AMD EPYC, Intel Xeon).", "melt and quench of the film with PET-MAD, 16 runs (167 atoms): 1,559 to 3,298 s each on 4 vCPUs (AMD EPYC, Intel Xeon).", "relaxation of the sheet on the film with PET-MAD and D3, 16 runs (203 atoms): 794 to 1,612 s each on 4 vCPUs (AMD EPYC).", "r²SCAN+rVV10 relaxation of the stack in our DFT code, 16 runs (203 atoms): 76 to 154 s each on 16 vCPUs (AMD EPYC, Intel Xeon)."]}